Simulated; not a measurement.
{"formula": "Cu2HfSe2S", "space_group": "C2/m", "property": "refractive index and optical absorption", "method": {"name": "r²SCAN by independent particles, moved to HSE06's gap, without excitons, local fields, phonons or spin–orbit coupling", "program": "dft", "known_error": "In our tests on 54 crystals with direct gaps over 1.2 eV, it missed the refractive index measured below the gap by 3% on average, while Abbe numbers were about a quarter too high, and absorption near the edge was often only half the measured."}, "notes": ["The onsets share the error of HSE06's gap. In our tests on nine compounds of Cu with an early transition metal, HSE06 was usually too wide, by 0.3 eV on average, and in two such oxides of Ag it was within 0.25.", "Coordinates of k are in the reciprocal axes of the conventional cell.", "The remaining notes are on the crystal's structure and ground state.", "r²SCAN puts Cu's and Ag's filled d levels too high, so such a compound's gap is typically 0.6 to 1.1 eV too narrow, and can close."], "caution": "Some of these results are doubtful; see the notes after them.", "values": {"refractive_index_at_long_wavelengths": 2.95, "electronic_permittivity": 8.71, "refractive_index_at_589_nm": 3.41, "refractive_index_at_589_nm_by_polarisation": {"at 19° from a": 3.29, "along b": 3.36, "at 25° from c": 3.6}, "birefringence_at_long_wavelengths": 0.13, "birefringence_at_589_nm": 0.313, "abbe_number": null, "onset_of_direct_absorption_at_1_per_μm_eV": 1.7, "onset_above_band_gap_eV": 0.29, "onset_of_direct_absorption_at_10_per_μm_eV": 2.36, "direct_absorption_at_589_nm_per_μm": 6.6, "efficiency_of_an_ideal_solar_cell_0.5_μm_thick_by_direct_absorption_percent": 23.5}, "structure": {"cell": {"a": 18.798, "b": 3.821, "c": 6.794, "beta": 96.19}, "sites": [["Cu", "4i", 0.0409, 0, 0.167], ["Cu", "4i", 0.2911, 0, 0.5603], ["Hf", "4i", 0.3553, 0, 0.9532], ["Se", "4i", 0.2462, 0, 0.2152], ["Se", "4i", 0.4189, 0, 0.6376], ["S", "4i", 0.0852, 0, 0.8581]], "relaxed_in": "r²SCAN", "starting_structure": "a calculated one from the Open Quantum Materials Database"}, "ground_state": {"method": "r²SCAN", "program": "dft", "energy_above_hull_meV_per_atom": 5, "magnetic_order": "none"}, "notes_on_the_results": {"notes": ["Every transition is moved up by 0.69 eV, which makes the least direct gap 1.58 eV, as in HSE06. The band gap in HSE06 is 1.42 eV, and without phonons nothing is absorbed between the two.", "The transition across r²SCAN's least direct gap, at the zone-boundary point k = (0, 0, 0.5), is forbidden or nearly so: its Kane energy 2|p|²/m is under 0.01 eV. The first transition at that point whose mean Kane energy is 1 eV or more lies 1.14 eV higher.", "Some polarisation reaches 1 per μm at 1.64 eV, and at 2.00 eV all of them do, a spread of 0.36 eV. The first polarisation lies along b and the last along c, 90° apart.", "Up to 9 eV, the mean ε₂, smoothed, has peaks of 10 at 3.5 eV and 7.8 at 6.4 eV.", "Light of 589 nm lies above the direct gap, so the index there is the real part of a complex one, which we haven't tested and which can change fast with the wavelength. The mean index rises by 0.1331 from 656 to 486 nm, for an Abbe number of 18.1, which doesn't count, since the crystal absorbs at or near those wavelengths.", "Sunlight (AM1.5G) offers 32.2 mA/cm² above the band gap of 1.42 eV, of which a film 500 nm thick on a mirror, with no reflection at its front, absorbs 23.0 by direct transitions. With only the radiative loss of a perfect absorber with that gap, a film's efficiency would be 23.5%.", "Spin–orbit coupling, which is left out, narrows the band gap by 0.06 eV, but hardly changes the least direct one."]}, "run_times": {"this_property": ["HSE06 single point with band energies (12 atoms, 80 k-points, bands at 3 k-points): 51 s on 16 vCPUs (AMD EPYC).", "r²SCAN single point with independent-particle optics, 2 runs (12 atoms, 144 k-points): 51 s (1 k-point for the optics, 28 empty bands) and 15 min (57 empty bands) on 4 vCPUs (AMD EPYC).", "Together these used 79 vCPU-minutes."]}}